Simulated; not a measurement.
{"property": "adsorption energy", "adsorbate": "Si(OEt)4", "adsorbate_name": "tetraethoxysilane", "adsorbate_formula": "C8H20O4Si", "surface": "a free monolayer of MoS₂", "series": ["Adsorption of the compounds SiX4 on a free monolayer of MoS₂, changing the ligands", "Adsorption of Si(OEt)4 on layered materials, changing the material"], "definition": "The energy of the slab with one adsorbate, less those of the relaxed clean slab and the free adsorbate, so that a negative one means binding. It has no zero-point, thermal or spin–orbit term.", "method": "Plane-wave PAW DFT, with a dipole correction and Gaussian smearing of 0.01 eV, extrapolated to none. r²SCAN+rVV10 relaxed the slabs at a cutoff of 570 eV with a shifted 2×2 mesh. rev-vdW-DF2, RPBE-D3, HSE06-D3 and ωB97M-V are self-consistent single points on those structures, at 510 eV (570 for ωB97M-V). D3 is the dftd3 library's, with zero damping for RPBE and Becke–Johnson damping for HSE06. The free adsorbate is in a box, at Γ, relaxed from a conformer that the learned potential OrbMol chose. The DFT code's cutoffs are the middle of a smooth edge, and its single points have its search for lower electronic states. The slab's runs have no spin, and that with the adsorbate was tested for a magnetic state.", "slab": "The sheet has the bulk crystal's lattice, and one atom is held so that it can't drift. Its cell has 32 S and 16 Mo, and one adsorbate on one side, which is 0.72 per nm².", "search": "The learned potential PET-MAD with D3 and another learned potential proposed poses from 240 starts and 48 further moves. DFT took a few steps in 10 trials, and went on to relax 4. The search was for the whole molecule, and didn't look for its reactions, whose products may lie much lower. Starts were put in contact, so a barrier may lie between the gas and a structure here.", "known_errors": "Against 9 measured energies of hydrocarbons, N₂ and CO on graphite or graphene, r²SCAN+rVV10 passed our check. It missed them by 0.01 eV on average (3% of their mean), and changes between like cases by 0.02 eV (7%). The other methods' errors in the energies were 6% in rev-vdW-DF2 and 6% in RPBE-D3. None of those adsorbates had Si, so this case counts as unchecked. In 76 adsorptions of molecules on silicon and, less often, its oxide and nitride, mostly weak ones, the mean differences from our values corrected to CCSD(T) were 8% (0.05 eV) for r²SCAN+rVV10, 10% for rev-vdW-DF2, 12% for ωB97M-V, 15% for RPBE-D3 and 17% for HSE06-D3. In 70 random cases, two searches that were at least as thorough as this one differed by over 0.05 eV in five (by up to 1.2 eV, or about 50%), and in a sixth only one of them found a minimum with the molecule whole. So a lower structure is missed in a few per cent or more. In 25 cases, 1.3 to 2 times the area moved the energy by 0.02 eV on average (1%), and 0.19 at most. In 27 cases on nine crystalline faces, a slab half as thick again moved it by 0.01 eV on average (1%) and 0.08 at most, but on rutile TiO₂(110) the thickness moved it by up to 0.3 eV (12%).", "adsorption_energy_eV": {"r²SCAN+rVV10": -0.72, "rev-vdW-DF2": -0.69, "RPBE-D3": -0.79, "HSE06-D3": -1.01, "ωB97M-V": -0.89}, "agreement": "The 5 functionals agree on the sign. They span 0.32 eV, or 44% of r²SCAN+rVV10's value.", "log10_of_the_desorption_rate_per_s": {"about": "Only an estimate, which takes the binding energy for the barrier. Its prefactor of 1e16 per second is assumed, and could be off by two or three powers of ten. Each 0.1 eV of error in the energy is about another, and r²SCAN+rVV10 mostly binds too strongly, so the true rate is probably higher, and may lie outside the range. A reaction may come first.", "150 °C": {"r²SCAN+rVV10": 7, "range_over_the_functionals": [4, 8]}, "300 °C": {"r²SCAN+rVV10": 10, "range_over_the_functionals": [7, 10]}}, "in_r²SCAN+rVV10": {"geometry": {"about": "A bond here is a distance within 0.4 Å of the sum of two covalent radii, or 0.3 Å with H.", "binding": "No atom of it is within bonding distance of the surface, and it has no ordinary hydrogen bond.", "pair_that_comes_nearest_to_a_bond_ang": {"adsorbate O to surface S": 3.22}, "height_of_its_lowest_O_over_the_outermost_S_ang": 2.85, "largest_move_in_the_slab_but_for_H_ang": {"S": 0.01}, "shortest_distance_to_its_periodic_images_ang": 5.17}, "parts_of_the_energy_eV": {"straining_the_slab": 0.0, "straining_the_adsorbate": 0.08, "between_its_periodic_images_without_the_slab": -0.01, "joining_the_two_in_those_shapes": -0.79}, "rVV10's_term_within_the_whole_eV": -0.6, "bader_charges_e": {"net_on_the_adsorbate's_atoms": -0.01}, "dipole_of_the_free_adsorbate_debye": 0.01, "shift_of_the_vacuum_level_on_adsorption_eV": -0.52, "structure": {"about": "In Å, from the slab's nearest atom, with z along the outward normal.", "cell_ang": [[12.693, 0.0, 0.0], [-6.346, 10.992, 0.0], [0.0, 0.0, 27.0]], "adsorbate": ["Si -2.32 -2.03 3.66", "C -5.21 -3.50 3.53", "C -5.00 -2.02 3.33", "O -3.69 -1.71 2.86", "H -4.56 -3.89 4.32", "H -4.99 -4.05 2.62", "H -6.25 -3.70 3.81", "H -5.18 -1.47 4.27", "H -5.70 -1.63 2.58", "C -0.64 -1.53 6.58", "C -1.91 -2.32 6.32", "O -2.66 -1.77 5.24", "H -0.12 -1.93 7.44", "H 0.03 -1.57 5.71", "H -0.88 -0.48 6.77", "H -1.68 -3.37 6.11", "H -2.56 -2.29 7.19", "C -0.44 -5.50 3.56", "C -0.47 -4.00 3.35", "O -1.82 -3.55 3.42", "H -0.81 -5.76 4.56", "H -1.07 -5.99 2.82", "H 0.58 -5.88 3.45", "H 0.14 -3.49 4.11", "H -0.05 -3.73 2.38", "C 0.23 0.89 3.51", "C -1.17 0.37 3.28", "O -1.13 -1.05 3.12", "H 0.89 0.59 2.70", "H 0.21 1.99 3.56", "H 0.63 0.51 4.45", "H -1.83 0.63 4.12", "H -1.60 0.81 2.38"], "nearest_atoms_of_the_slab": ["S 0.00 0.00 0.00", "S -4.75 -2.74 0.00", "S -3.17 0.00 0.01", "S 0.00 -5.49 0.00", "S -1.59 -2.74 0.01", "S 1.59 -2.74 0.01", "S -1.58 2.75 0.01", "S -6.34 0.00 0.01", "S -6.34 -5.49 0.01", "S -3.17 -5.49 0.01", "S 1.59 2.75 0.01", "S -7.93 -2.74 0.01", "S 3.17 0.00 0.01", "S -1.58 -8.24 0.01"]}}, "orbital_levels_from_the_vacuum_eV": {"about": "A thin slab's edges differ from a thick crystal's, and may be those of either face. An empty level within 1.2 eV of the vacuum is left out.", "r²SCAN+rVV10": {"clean_slab_over_the_whole_zone": {"highest_filled": -6.16, "lowest_empty": -4.4}, "free_adsorbate": {"highest_filled": -6.66}, "clean_slab_on_the_mesh": {"highest_filled": -6.19, "lowest_empty": -4.34}, "with_the_adsorbate_on_the_mesh": {"highest_filled": -5.66, "lowest_empty": -3.82, "shares_of_those_on_the_adsorbate": [0.02, 0.0]}}, "HSE06": {"clean_slab_over_the_whole_zone": {"highest_filled": -6.38, "lowest_empty": -4.23}, "free_adsorbate": {"highest_filled": -7.52}, "clean_slab_on_the_mesh": {"highest_filled": -6.44, "lowest_empty": -4.16}, "with_the_adsorbate_on_the_mesh": {"highest_filled": -5.94, "lowest_empty": -3.67, "shares_of_those_on_the_adsorbate": [0.02, 0.0]}}}, "runs_below": "They are those on the slab with its adsorbate, and any that ran out of memory. The references' had like inputs, and are left out with their warnings. The first steps were stopped after six on purpose, which the DFT code can call a failure.", "run_times": ["run in the DFT code that needed more memory: 47 s on 8 vCPUs (AMD EPYC).", "relaxations with a learned potential, and not DFT (81 atoms): 72 s on one shared H100.", "search for poses with the learned potential PET-MAD-S 1.6.0 and D3 (81 atoms): 1,077 s on 16 vCPUs (AMD EPYC).", "r²SCAN+rVV10 first steps from several poses in the DFT code, 3 runs (81 atoms): 402 to 901 s each on 8 vCPUs (AMD EPYC).", "r²SCAN+rVV10 relaxation (81 atoms): 72 s on 8 vCPUs (AMD EPYC).", "r²SCAN+rVV10 single point, 2 runs (81 atoms): 745 to 1,043 s each on 8 vCPUs (AMD EPYC).", "rev-vdW-DF2 and RPBE single points (81 atoms): 87 s on 8 vCPUs (AMD EPYC).", "HSE06 single point (81 atoms): 19 s on one H200.", "ωB97M-V single point (81 atoms): 46 s on one H200."]}